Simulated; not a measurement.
{"formula": "Ag3BiTe4", "space_group": "C2/m", "property": "surface energy and work function", "of": {"face": "(0 0 1)", "termination": "half a plane of AgBi, with Te at 0.41 Å beneath it as cut"}, "method": {"name": "r²SCAN+rVV10 on a slab", "program": "dft", "known_error": "In our r²SCAN tests, work functions were 0.2 eV too low on average and up to 0.7 (37 faces of 16 crystals), and five elements' mean surface energies within 21% of measurement; compounds' are untested."}, "notes": ["The surface stress is rough: in our test on one face of a metal, it went from 0.8 to 1.9 N/m with the mesh and the thickness.", "The cut leaves half of one plane on each side, and a face that ends in a whole plane can have very different values.", "The cut breaks 14.1 Ag–Te (2.85 to 3.36 Å) and 6.0 Bi–Te (3.08 to 3.12 Å) bonds per nm², for the two new faces together.", "The slab is bare and stoichiometric. A learned potential (PET-OMat) chose its cut and starting positions, from which r²SCAN+rVV10 relaxed it, with its middle held. A reconstruction may have been missed, and no other thickness was tried.", "The values leave out spin–orbit coupling."], "caution": "Some of these results are doubtful; see the notes after them.", "values": {"surface_energy_J_per_m2": 0.53, "work_function_eV": 4.58, "tensile_surface_stress_averaged_over_directions_N_per_m": -0.5, "outer_atoms_move_out_from_slab_middle_A": {"Ag": -1.89, "Bi": 0.04}}, "structure": {"cell": {"a": 11.751, "b": 8.453, "c": 4.378, "beta": 89.91}, "sites": [["Ag", "2a", 0, 0, 0], ["Ag", "4f", 0.25, 0.25, 0.5], ["Bi", "2b", 0, 0.5, 0], ["Te", "4h", 0, 0.2375, 0.5], ["Te", "4i", 0.24, 0, 0.9053]], "relaxed_in": "r²SCAN+rVV10", "starting_structure": "a calculated one from the Alexandria database", "slab": {"atoms": 48, "thickness_A": 13.1, "surface_cell": {"a": 8.45, "b": 11.75, "gamma": 90.0}}}, "ground_state": {"method": "r²SCAN+rVV10", "program": "dft", "energy_above_hull_meV_per_atom": 42, "magnetic_order": "none"}, "notes_on_the_results": {"notes": ["Relaxing forms new Ag–Ag bonds of 2.78 Å.", "It moves Ag atoms by up to 2.4 Å, so the values are of a face that has rearranged, and may no longer end as it was cut.", "Another cut of this face gives 0.54 J/m², as the mean of its two sides.", "Another cut of this face gives 0.49 J/m², as the mean of its two sides."]}, "run_times": {"this_property": ["The learned potential PET-OMat, first guess at the structure, which DFT may not use (8 atoms): 9 s on 4 vCPUs (Intel Xeon).", "The learned potential PET-OMat, screening and relaxations of candidate slabs, 3 runs (at most 112 atoms): from 96 s (1 face) to 3.8 min (13 faces) on 16 vCPUs, summing to 7.2 min.", "r²SCAN+rVV10 relaxation in a fixed cell (32 atoms, 25 k-points, cell with vacuum, 6 steps): 6 s on one H100 GPU.", "r²SCAN+rVV10 relaxation in a fixed cell (48 atoms, 15 k-points, cell with vacuum, 8 steps): 3.2 min on 16 vCPUs (AMD EPYC).", "r²SCAN+rVV10 single point, 5 runs: from 23 s (8 atoms, 1,092 k-points) to 2.1 min (48 atoms, 32 k-points, cell with vacuum) on 16 vCPUs (AMD EPYC), summing to 5.9 min.", "r²SCAN+rVV10 relaxation in a fixed cell, 4 runs (cell with vacuum): from 59 s (24 atoms, 45 k-points, 5 steps) to 2.4 min (48 atoms, 20 k-points, 6 steps) on 16 vCPUs (AMD EPYC), summing to 6.6 min.", "r²SCAN+rVV10 single point, 6 runs: from 25 s (8 atoms, 960 k-points) to 79 s (48 atoms, 35 k-points, cell with vacuum) on 16 vCPUs (AMD EPYC), summing to 5.5 min.", "Together these used 7.6 vCPU-hours and 6 s of an H100.", "These runs were for 6 cuts of its faces together."]}}